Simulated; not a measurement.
{"formula": "C2H9B3Cl2N4", "space_group": "P-1", "property": "effective masses", "method": {"name": "r²SCAN+rVV10 without spin–orbit coupling or phonons, as the bare bands' conductivity masses, averaged over each edge's carriers at 300 K", "program": "The DFT code and BoltzTraP2 26.3.1"}, "notes": ["A carrier's mass is the harmonic mean over directions.", "The distance to the next band is the least at one k-point, among the states within 0.1 eV of the edge.", "A density-of-states mass gives the effective density of states at 300 K, and can lie under the conductivity mass where a band isn't parabolic.", "Values are capped at 50 mₑ. A heavier mass is only rough, and the interpolation's noise can make it far too light.", "Coordinates of k are in the reciprocal axes of the conventional cell.", "The remaining notes are on the crystal's structure and ground state.", "In a crystal of molecules, the gap in r²SCAN+rVV10 was typically 35 to 45% narrower than by G₀W₀ in our tests."], "structure": {"cell": {"a": 7.799, "b": 7.863, "c": 14.803, "alpha": 72.89, "beta": 76.83, "gamma": 91.53}, "sites": [["C", "2i", 0.0685, 0.2522, 0.1079], ["C", "2i", 0.1433, 0.3068, 0.935], ["C", "2i", 0.1328, 0.561, 0.5529], ["C", "2i", 0.1472, 0.6022, 0.7048], ["H", "2i", 0.0071, 0.3106, 0.9266], ["H", "2i", 0.0272, 0.6485, 0.5411], ["H", "2i", 0.0727, 0.7365, 0.8886], ["H", "2i", 0.0379, 0.6873, 0.7057], ["H", "2i", 0.079, 0.1647, 0.1781], ["H", "2i", 0.0692, 0.426, 0.5944], ["H", "2i", 0.114, 0.0298, 0.5595], ["H", "2i", 0.1313, 0.3851, 0.0981], ["H", "2i", 0.0897, 0.4636, 0.7419], ["H", "2i", 0.1872, 0.9409, 0.1959], ["H", "2i", 0.1932, 0.4428, 0.9279], ["H", "2i", 0.2084, 0.557, 0.4821], ["H", "2i", 0.2241, 0.2701, 0.8746], ["H", "2i", 0.2323, 0.6368, 0.7471], ["H", "2i", 0.2957, 0.0292, 0.891], ["H", "2i", 0.4453, 0.5734, 0.0739], ["H", "2i", 0.4384, 0.7001, 0.4168], ["H", "2i", 0.4628, 0.7737, 0.6862], ["B", "2i", 0.2233, 0.0209, 0.0411], ["B", "2i", 0.315, 0.7444, 0.1476], ["B", "2i", 0.3159, 0.1207, 0.4282], ["B", "2i", 0.3303, 0.1628, 0.5839], ["B", "2i", 0.3792, 0.7971, 0.9709], ["B", "2i", 0.4142, 0.7127, 0.562], ["N", "2i", 0.1507, 0.1862, 0.0287], ["N", "2i", 0.2326, 0.9037, 0.1359], ["N", "2i", 0.2352, 0.0972, 0.5277], ["N", "2i", 0.2436, 0.6211, 0.6059], ["N", "2i", 0.2983, 0.9569, 0.9593], ["N", "2i", 0.3859, 0.6877, 0.0649], ["N", "2i", 0.4848, 0.2137, 0.3846], ["N", "2i", 0.4985, 0.2579, 0.5401], ["Cl", "2i", 0.1988, 0.0281, 0.359], ["Cl", "2i", 0.2308, 0.1204, 0.7115], ["Cl", "2i", 0.3335, 0.6089, 0.265], ["Cl", "2i", 0.4749, 0.7285, 0.8662]], "relaxed_in": "r²SCAN+rVV10", "starting_structure": "a measured one from the Crystallography Open Database"}, "values": {"electron_mass_mₑ": 3.1, "electron_masses_by_direction_mₑ": {"at 23° from the normal to the ac plane": 2.5, "at 21° from a": 2.7, "at 14° from c": 5.0}, "electron_density_of_states_mass_mₑ": 1.7, "effective_density_of_conduction_states_at_300_K_per_cm3": 5.6e+19, "conduction_bottom_at": "Γ", "distance_to_the_next_conduction_band_eV": 0.05, "hole_mass_mₑ": 5.9, "hole_masses_by_direction_mₑ": {"at 17° from b": 2.7, "at 16° from a": 8.0, "normal to the ab plane": "over 50"}, "hole_density_of_states_mass_mₑ": 8.5, "effective_density_of_valence_states_at_300_K_per_cm3": 6.2e+20, "valence_top_at": "zone-boundary point k = (0, 0.5, 0)", "distance_to_the_next_valence_band_eV": 0.01}, "ground_state": {"method": "r²SCAN+rVV10", "program": "dft", "energy_above_hull_meV_per_atom": 137, "magnetic_order": "none"}, "notes_on_the_results": {"notes": ["Holes, whose edge lies at the zone-boundary point k = (0, 0.5, 0): 2.66 mₑ at 17° from b, 7.97 at 16° from a and 310 normal to the ab plane, with a harmonic mean of 5.94. Their density-of-states mass, with all bands and valleys, is 8.49 mₑ. At the edge's own wavevector, the next band lies 0.02 eV lower. Among the states within 0.1 eV of the edge, that vertical distance falls to about 0.01 eV.", "The remaining notes are on the crystal's structure and ground state.", "Its volume ends 7% smaller than in the measured structure from which it began. The calculation leaves out thermal and zero-point expansion."], "on_the_method": {"known_error": "We have no test on crystals of molecules or on bands as narrow as its electrons' and holes', whose masses depend strongly on the functional, and whose real carriers often hop as small polarons."}}, "run_times": {"this_property": ["r²SCAN+rVV10 single point with band energies, 5 runs (80 atoms, 18 k-points): from 33 s (bands at 170 k-points) to 2.5 min (bands at 320 k-points) on 16 vCPUs, summing to 7.2 min.", "BoltzTraP2, band interpolation and Boltzmann transport (80 atoms, 9 bands, 478 irreducible k-points): 5 s on 4 vCPUs (Intel Xeon).", "Together these used 1.9 vCPU-hours."]}}